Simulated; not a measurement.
{"formula": "AgInS2", "space_group": "Pna2_1", "property": "point defect", "of": {"defect": "interstitial H"}, "method": {"name": "DD-RSH-CAM supercell at one k-point, with the atoms held where r²SCAN left them after a search in PBEsol, and corrected for its size", "program": "VASP 6.6.1, with our DFT code for the band gap and the permittivities, and pydefect 0.10.1 for the correction", "known_error": "Hydrogen's levels were 0.13 eV from measured ones on average in eight semiconductors."}, "notes": ["Charges from +1 to −1 were calculated, in a supercell of 48 atoms whose images lie 9.8 Å apart. There, at one mean-value k-point, away from Γ, VASP relaxed 13 defect structures with PBEsol, and then, with r²SCAN, the best at each charge that the defect held. A relaxation stops, often at its first step in the second functional, once it is predicted to gain under 4 meV more in the first or 8 meV in the second, and that gain is counted. One that runs out of steps may have up to 50 meV left. The size correction (after Kumagai and Oba) uses a static permittivity of 9.1 to 9.7 by axis.", "Only its likeliest places were calculated, so a lower one may have been missed. Only the nearest neighbours are listed, so longer bonds may be left out.", "A shallow level's depth isn't the hybrid's own, since the model takes its mass and permittivity from the study in r²SCAN.", "The remaining notes are on the crystal's structure and ground state.", "r²SCAN puts Cu's and Ag's filled d levels too high, so such a compound's gap is typically 0.6 to 1.1 eV too narrow, and can close."], "caution": "Some of these results are doubtful; see the notes after them.", "values": {"host_band_gap_eV": 2.11, "stable_charges": [1, 0], "transition_levels": [{"charges": "+1/0", "above_valence_band_eV": 2.09, "below_conduction_band_eV": 0.02, "kind": "shallow donor"}]}, "structure": {"cell": {"a": 7.049, "b": 8.297, "c": 6.744}, "sites": [["Ag", "4a", 0.0883, 0.124, 0], ["In", "4a", 0.0771, 0.6258, -0.0046], ["S", "4a", 0.0719, 0.6217, 0.3637], ["S", "4a", 0.0892, 0.1285, 0.3786]], "relaxed_in": "r²SCAN", "starting_structure": "a measured one from the Crystallography Open Database"}, "ground_state": {"method": "r²SCAN", "program": "our DFT code", "energy_above_hull_meV_per_atom": 0, "magnetic_order": "none"}, "notes_on_the_results": {"notes": ["VASP then ran DD-RSH-CAM on three of the defect's structures and on the perfect cell, with the atoms held. Those are the states that were stable in r²SCAN or might become so, and the hybrid hasn't tested any other charge. The valence-band top is the perfect cell's highest level, moved by r²SCAN's step from its k-point to the true top, and the gap of 2.1 eV is DD-RSH-CAM's by our DFT code. DD-RSH-CAM's share of exact exchange falls from 100% at short range to 16% at long range, which is the inverse of the crystal's electronic permittivity, and is half way between at 0.4 Å.", "As the Fermi level rises through the gap, the defect's charge goes from +1 to 0. (+1/0) is shallow: no deeper state of its electron was found, and a hydrogen-like model with a calculated band mass of 0.16 free-electron masses binds it by roughly 0.024 eV. No negative state was found to be stable in the gap (though the crossing (+1/−1) lies only 0.02 eV inside the conduction band).", "Counting from the valence-band top, the study from r²SCAN's energies, in HSE06's gap of 1.6 eV, has (+1/0) shallow, about 0.024 eV from the conduction-band bottom by a hydrogen-like model.", "At a charge of +1, it has 1 S at 1.35 Å, and one Ag atom has moved 0.8 Å away from it.", "Another form of this crystal is 1 meV per atom lower, so this one may be unstable to a distortion that this supercell can't hold."]}, "run_times": {"this_property": ["Our DFT code, r²SCAN DFPT permittivity and Born charges with their ground state (16 atoms, 72 k-points, 294-point k-mesh for the density and further k-points of its own for the field's response): 2.6 min on 16 vCPUs (AMD EPYC).", "Our DFT code, RPA@r²SCAN dielectric matrix at one q-point with its ground state (16 atoms, 2 k-points, 1,645 empty bands, 150 eV screening cutoff): 31 s on 16 vCPUs (AMD EPYC).", "Our DFT code, DD-RSH-CAM single point (16 atoms, 54 k-points): 4.2 min on 16 vCPUs (AMD EPYC).", "Our DFT code, r²SCAN single point (16 atoms, 36 k-points): 14 s on 4 vCPUs (AMD EPYC).", "Our DFT code, HSE06 single point (16 atoms, 54 k-points): 3.7 min on 16 vCPUs (AMD EPYC).", "Our DFT code, r²SCAN single point with band energies (16 atoms, 54 k-points, bands at 4 k-points): 22 s on 4 vCPUs (AMD EPYC).", "Our DFT code, r²SCAN DFPT Γ-point phonons, permittivity and Born charges with their ground state (16 atoms, 72 k-points, 294-point k-mesh for the density and further k-points of its own for the field's response): 3.9 min on 16 vCPUs (AMD EPYC).", "pydefect, finite-size charge corrections, 16 runs: 2 to 3 s each on 4 vCPUs, summing to 34 s.", "Its runs, timed or not, include those on the perfect crystal, and the semilocal search for the defect's structures."]}}